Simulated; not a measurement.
{"formula": "Na3Sn2ClF6", "space_group": "R-3c", "property": "Seebeck coefficient against doping and temperature", "of": {"carriers": "holes"}, "method": {"name": "Boltzmann equation at a constant relaxation time, on r²SCAN's bands with spin–orbit coupling", "program": "The DFT code and BoltzTraP2 26.3.1", "known_error": "In our only tests with gaps over 1 eV in r²SCAN, on three oxides and TiCoSb, whose gaps reach 2.2 eV, it fell short of all 14 measured coefficients, typically by a third. Our checks add no k-points between the lines that a note describes, so a value can occasionally be off by several times what they show, above all where many bands cross near an edge, as in a supercell."}, "notes": ["Each mass is that of one parabolic band with as many holes and the same conductivity or Seebeck coefficient.", "While one sign of carrier conducts, the coefficient depends on how the relaxation time changes with energy, and not on its length. The second set of values has scattering in proportion to the density of states, which in doped crystals missed measurements by more, nearly always falling short, and sometimes had the wrong sign.", "The highest power factor is sought among the dopings of 10¹⁷ to 10²¹ per cm³ that give the coefficient the carriers' own sign, and leave the Fermi level within 0.5 eV of the gap.", "Doping only moves the Fermi level in the static crystal's bands, which is crude at 10²¹ per cm³. Phonon drag and polarons are left out, and whether the crystal can be so doped or so heated isn't calculated.", "The remaining notes are on the crystal's structure and ground state.", "The gap of a halide in r²SCAN is typically 25 to 35% too narrow, by our tests."], "caution": "Some of these results are doubtful; see the notes after them.", "values": {"net_doping_per_cm3": [1e+18, 1e+19, 1e+20, 1e+21], "seebeck_coefficient_microvolt_per_K": {"300 K": [687, 488, 290, 101], "600 K": [743, 545, 346, 147], "900 K": [771, 572, 374, 173]}, "seebeck_coefficient_with_scattering_by_density_of_states_microvolt_per_K": {"300 K": [672, 473, 278, 94], "600 K": [733, 535, 336, 139], "900 K": [763, 564, 366, 167]}, "seebeck_coefficient_by_axis_microvolt_per_K": {"a": {"300 K": [687, 489, 291, 101], "600 K": [743, 545, 346, 147], "900 K": [770, 572, 373, 173]}, "c": {"300 K": [611, 413, 216, 51], "600 K": [735, 537, 344, 205], "900 K": [838, 640, 444, 270]}}, "conductivity_over_relaxation_time_1e18_per_ohm_m_s": {"300 K": [0.023, 0.23, 2.3, 22], "600 K": [0.022, 0.22, 2.2, 21], "900 K": [0.02, 0.2, 2.0, 18]}, "conductivity_over_relaxation_time_by_axis_1e18_per_ohm_m_s": {"a": {"300 K": [0.034, 0.34, 3.4, 33], "600 K": [0.032, 0.32, 3.2, 31], "900 K": [0.029, 0.29, 2.9, 28]}, "c": {"300 K": [0.0004, 0.004, 0.036, 0.17], "600 K": [0.00024, 0.0024, 0.023, 0.19], "900 K": [0.00026, 0.0026, 0.026, 0.27]}}, "fermi_level_below_the_valence_band_top_eV": {"300 K": [-0.15, -0.09, -0.02, 0.07], "600 K": [-0.34, -0.22, -0.1, 0.05], "900 K": [-0.55, -0.37, -0.19, 0.02]}, "conductivity_mass_in_electron_masses": {"300 K": [1.2, 1.2, 1.2, 1.3], "600 K": [1.3, 1.3, 1.3, 1.4], "900 K": [1.4, 1.4, 1.4, 1.5]}, "seebeck_mass_in_electron_masses": {"300 K": [4.5, 4.5, 4.4, 3.6], "600 K": [3.5, 3.5, 3.4, 3.0], "900 K": [2.9, 2.9, 2.8, 2.5]}, "highest_power_factor_over_relaxation_time_1e10_W_per_m_K2_s": {"300 K": 28, "600 K": 46, "900 K": 56}, "doping_at_that_power_factor_per_cm3": {"300 K": 4e+20, "600 K": 7e+20, "900 K": 9e+20}, "seebeck_coefficient_at_that_power_factor_microvolt_per_K": {"300 K": 168, "600 K": 180, "900 K": 187}, "gap_of_these_bands_eV": 3.64}, "structure": {"cell": {"a": 5.722, "c": 42.993}, "sites": [["Na", "6b", 0, 0, 0], ["Na", "12c", 0, 0, 0.1844], ["Sn", "12c", 0, 0, 0.1081], ["Cl", "6a", 0, 0, 0.25], ["F", "36f", 0.0434, 0.418, 0.3069]], "relaxed_in": "r²SCAN", "starting_structure": "a calculated one from the Materials Cloud three-dimensional crystals database, as copied in the data set Massive Atomic Diversity"}, "ground_state": {"method": "r²SCAN", "program": "dft", "energy_above_hull_meV_per_atom": 0, "magnetic_order": "none"}, "notes_on_the_results": {"notes": ["The bands have a gap of 3.64 eV, against a gap of 3.66 eV without spin–orbit coupling.", "The sums count the calculated bands' states within 1.2 eV of the band edges, with BoltzTraP2's limit on the Fermi function's argument (fd._FD_XMAX) set to 60. For the second set, our script finds the mean squared velocity at each energy in bins of 0.005 meV, on up to eight randomly shifted k-meshes.", "BoltzTraP2 interpolated the bands from 887 k-points that symmetry leaves distinct, and misses further points near the edges by about 1 meV. The crystal's lattice planes lie up to 14.3 Å apart, so each k-point near a band edge was put on a line of 16 across the zone, at right angles to those planes. As a check, the sums were repeated with lines of half as many, and with a Fourier series that is smoother from one line to the next, each time with other random shifts. That changes the given tables of Seebeck coefficients and conductivities by 3% or less, with a coefficient's size taken as at least 86 μV/K and at most 500.", "The values without an axis are for grains of all orientations side by side. It can conduct under 5% as well along c as it does at best, so the coefficient there is of little use."]}, "run_times": {"this_property": ["r²SCAN+SOC single point with band energies, 3 runs (24 atoms, 32 k-points): from 19 s (bands at 14 k-points) to 68 s (bands at 98 k-points) on 16 vCPUs (AMD EPYC), summing to 2.5 min.", "r²SCAN+SOC single point with band energies, 4 runs (24 atoms, 32 k-points): from 2.0 min to 6.1 min (both of those: bands at 182 k-points) on 16 vCPUs (Intel Xeon), summing to 15 min.", "BoltzTraP2, band interpolation and Boltzmann transport, 3 runs (24 atoms, 8 bands): from 8 s (451 irreducible k-points) to 18 s (887 irreducible k-points) on 4 vCPUs (AMD EPYC), summing to 40 s.", "Together these used 4.8 vCPU-hours."]}}